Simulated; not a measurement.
{"formula": "PtSnSe4", "space_group": "C2/m", "property": "electronic permittivity and Born charges", "method": {"name": "HSE06 perturbation theory, with the ions held, on the structure from r²SCAN+rVV10", "program": "dft", "known_error": "In our tests of HSE06 on 19 crystals without moments, the electronic permittivity was typically 2% from the measured one, and at worst 35% too low."}, "notes": ["The indices and the reflectance, at normal incidence, hold well below the gap and above the vibrations, and the polarisability is by Clausius and Mossotti's relation. A single permittivity is a mean over directions, and the single index and the reflectance follow from the mean electronic permittivity. The principal indices are listed lowest first, and the birefringence is their spread.", "Tensors have x along a and y in the plane of a and b, and a Born tensor is that of the atom at its site's listed position, with a row for each direction of the field. An element's sites are numbered in the structure's order.", "The structure's stability wasn't tested in HSE06.", "The values leave out spin–orbit coupling."], "caution": "Some of these results are doubtful; see the notes after them.", "structure": {"cell": {"a": 11.817, "b": 3.775, "c": 6.51, "beta": 100.85}, "sites": [["Pt", "2a", 0, 0, 0], ["Sn", "2d", 0, 0.5, 0.5], ["Se", "4i", 0.129, 0, 0.3553], ["Se", "4i", 0.3808, 0, 0.1054]], "relaxed_in": "r²SCAN+rVV10", "starting_structure": "a calculated one from the Open Quantum Materials Database"}, "values": {"electronic_permittivity": 11.5, "refractive_index": 3.39, "principal_refractive_indices": [2.98, 3.462, 3.68], "birefringence": 0.701, "reflectance_below_the_gap": 0.296, "electronic_polarisability_Å3_per_formula_unit": 26.5, "electronic_permittivity_tensor": [[9.02, 0, -0.66], [0, 13.5, 0], [-0.66, 0, 11.8]], "born_charges_e": [{"site": "Pt", "mean": 0.68, "tensor": [[-0.54, 0, -0.09], [0, 2.47, 0], [-0.09, 0, 0.1]]}, {"site": "Sn", "mean": 4.06, "tensor": [[1.94, 0, -1.18], [0, 4.8, 0], [-1.58, 0, 5.43]]}, {"site": "Se1", "mean": -1.48, "tensor": [[-0.67, 0, 0.31], [0, -1.5, 0], [0.31, 0, -2.27]]}, {"site": "Se2", "mean": -0.89, "tensor": [[-0.02, 0, 0.33], [0, -2.14, 0], [0.53, 0, -0.5]]}]}, "ground_state": {"method": "r²SCAN+rVV10", "program": "dft", "energy_above_hull_meV_per_atom": 7, "magnetic_order": "none"}, "notes_on_the_results": {"notes": ["Those differ slightly, which adds to the error of any difference between the runs, and can by itself fail a check.", "The field's first k-mesh was too coarse, so HSE06's response is from a finer one.", "Light that passes straight through the layers has indices of 3.462 and 3.680, which differ by 0.219.", "Where the gap without exact exchange is narrow or closed, as it is here, HSE06's electronic permittivity can be far off.", "The remaining notes are on the crystal's structure and ground state.", "The crystal's relaxation began in space group P-1 with 6 atoms in the primitive cell, and ended within 0.03 Å of the higher symmetry of space group C2/m.", "The crystal lies 7 meV per atom above another structure of this formula, one from our own calculations in space group P-1.", "At its size, the gap in r²SCAN+rVV10 is typically 20 to 40% too narrow, by our tests, and can be under half the real one."]}, "run_times": {"this_property": ["HSE06 single point (6 atoms, 72 k-points): 15 s on 16 vCPUs (AMD EPYC).", "HSE06 DFPT permittivity and Born charges with their ground state (6 atoms, 72 k-points): 19 min on 16 vCPUs (AMD EPYC).", "r²SCAN DFPT permittivity and Born charges with their ground state (6 atoms, 72 k-points): 57 s on 16 vCPUs (AMD EPYC).", "r²SCAN DFPT permittivity and Born charges with their ground state (6 atoms, 160 k-points, 360-point k-mesh for the density and further k-points of its own for the field's response): 50 s on 16 vCPUs (AMD EPYC).", "HSE06 DFPT permittivity and Born charges with their ground state (6 atoms, 270 k-points, further k-points of its own for the field's response): 2.1 min on 32 vCPUs (AMD EPYC).", "Together these used 6.6 vCPU-hours."]}}